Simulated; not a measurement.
{"formula": "LaHCl2", "space_group": "R3m", "property": "Bader charges", "method": {"name": "r²SCAN+rVV10, with Bader's analysis of the density", "program": "our DFT code", "known_error": "In our tests on over 100 crystals, our DFT code's and VASP's mean charges of an element differed by 0.01 e in the median, and by about 0.3 e at most, in perchlorates, where our DFT code's match a calculation with all the electrons."}, "notes": ["A Bader charge is not an oxidation state: in a salt it's usually smaller, and in an alloy it also counts how the atoms share the space.", "Our own script averages the atoms' charges, and gives any maximum of the density on a bond between two like atoms of a non-metal or metalloid to those atoms.", "The remaining notes are on the crystal's structure and ground state.", "The gap of a halide in r²SCAN+rVV10 is typically 25 to 35% too narrow, by our tests."], "values": {"mean_charges_e": {"La": 2.01, "H": -0.59, "Cl": -0.71}, "mean_basin_volumes_Å3": {"La": 19.7, "H": 8.3, "Cl": 30.9}}, "structure": {"cell": {"a": 4.036, "c": 19.238}, "sites": [["La", "3a", 0, 0, 0], ["H", "3a", 0, 0, 0.3334], ["Cl", "3a", 0, 0, 0.5745], ["Cl", "3a", 0, 0, 0.759]], "relaxed_in": "r²SCAN+rVV10", "starting_structure": "a calculated one from the Alexandria database"}, "ground_state": {"method": "r²SCAN+rVV10", "program": "our DFT code", "energy_above_hull_meV_per_atom": 0, "magnetic_order": "none"}, "run_times": {"this_property": ["Our DFT code, r²SCAN+rVV10 single point with Bader charges (4 atoms, 500 k-points): 16 s on 4 vCPUs (Intel Xeon)."]}}